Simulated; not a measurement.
{"formula": "Mg2PtAu4", "space_group": "I4/mmm", "property": "Mössbauer parameters", "of": {"nucleus": "197Au"}, "method": {"name": "r²SCAN", "program": "dft", "known_error": "Those of linear gold(I) were 11 to 38% too small, and those of square-planar gold(III) up to 1.9 mm/s off, most of all where the measured one is near zero."}, "notes": ["Spin–orbit coupling is left out, which can move the gradients at and beside Pt and Au. In our tests it moved some heavy elements' by next to nothing, and Bi's in Bi₂Se₃ by over half."], "values": {"sites": {"Au": {"isomer_shift_mm_per_s": null, "quadrupole_splitting_mm_per_s": -3.22, "Vzz_1e21_V_per_m2": -27.5, "asymmetry": 0.8, "Vzz_axis": "towards a neighbouring Pt"}}}, "structure": {"cell": {"a": 5.581, "c": 8.169}, "sites": [["Mg", "4c", 0, 0.5, 0], ["Pt", "2a", 0, 0, 0], ["Au", "8f", 0.25, 0.25, 0.25]], "relaxed_in": "r²SCAN", "starting_structure": "a calculated one from the Alexandria database"}, "ground_state": {"method": "r²SCAN", "program": "dft", "energy_above_hull_meV_per_atom": 35, "magnetic_order": "none"}, "notes_on_the_results": {"notes": ["The parameters are for atoms at rest. Velocities are for the γ ray of 77.3 keV. The splitting has the sign of eQVzz, for the ground level's tabulated quadrupole moment Q of +547 mb (Stone, IAEA, INDC(NDS)-0833, 2021).", "At Au the isomer shift comes out as +2.16 mm/s.", "By Löwdin's projections in the DFT code, Au's d orbitals hold 9.77 electrons, and dxy + dx²−y² − (dxz + dyz)/2 − dz² is +0.04, with z along the axis of Vzz. These counts move charge from anions to cations, so they compare only between sites with like neighbours, and to about 0.03 electron. A positive imbalance makes Vzz more positive, but uneven p orbitals, which aren't counted, often outweigh it.", "The isomer shift is against a source in Pt, from the density at the nucleus by a straight line that is fitted to the measured shifts of 12 sites. It misses those by nearly a fifth of their range, so the shift isn't given as a value."]}, "run_times": {"this_property": ["r²SCAN single point with electric field gradients (7 atoms, 15×15×15 k-mesh): 97 s on 4 vCPUs (Intel Xeon).", "r²SCAN single point with electric field gradients on a coarser k-mesh as a check (7 atoms, 1,600 k-points): 46 s on 4 vCPUs (Intel Xeon).", "r²SCAN single point (7 atoms, 9×9×9 k-mesh): 16 s on 4 vCPUs (AMD EPYC).", "Together these used 11 vCPU-minutes."]}}